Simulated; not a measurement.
{"formula": "Ga2Se3", "space_group": "Cc", "property": "relaxed structure and ground state", "method": {"name": "vdW-DF3-opt2", "program": "VASP 6.6.1", "in_general": "The crystal is relaxed with density functional theory in VASP, a plane-wave PAW code, using vdW-DF3-opt2, a nonlocal van der Waals functional, with spin. DFT starts from a learned potential's guess (PET-MAD or PET-OMat) where that lies near the starting structure, and from the starting structure too where the guess goes far. A few collinear magnetic orders are tried wherever a moment survives, and the relaxation keeps the starting symmetry unless such an order lowers it. All this is at 0 K, for perfectly ordered crystals, without zero-point energy, spin–orbit coupling or a Hubbard U. VASP gives the energies, forces and stresses, and our own optimiser moves the atoms and the cell, with the stress corrected for the finite cutoff."}, "values": {"volume_Å3_per_atom": 24.86, "density_g_per_cm3": 5.03, "formation_energy_eV_per_atom": -0.557, "band_gap_eV": 0.92, "least_direct_gap_eV": 0.92, "magnetic_order": "none"}, "structure": {"cell": {"a": 6.703, "b": 11.703, "c": 6.698, "beta": 108.9}, "sites": [["Ga", "4a", 0, 0.0858, 0], ["Ga", "4a", 0.0296, 0.2522, 0.5034], ["Se", "4a", 0.1282, 0.419, 0.3567], ["Se", "4a", 0.1391, 0.2644, 0.8928], ["Se", "4a", 0.173, 0.0781, 0.3884]], "relaxed_in": "vdW-DF3-opt2", "starting_structure": "a measured one from the Crystallography Open Database", "before_relaxation": {"space_group": "Cc", "cell": {"a": 6.66, "b": 11.65, "c": 6.66, "beta": 108.12}, "sites": [["Ga", "4a", 0, 0.0798, 0], ["Ga", "4a", 0.0301, 0.2568, 0.5033], ["Se", "4a", 0.1312, 0.4207, 0.3632], ["Se", "4a", 0.1411, 0.2572, 0.8927], ["Se", "4a", 0.1678, 0.0818, 0.3884]]}}, "measured": ["Measured at an unlisted temperature: a = 6.660 Å, b = 11.650 Å, c = 6.660 Å and β = 108.12° (Acta Crystallographica C 39, 968, 1983; COD 2020137). The relaxed volume is 1.2% larger. In the measured cell, the relaxed fractional coordinates put every atom within 0.09 Å of its measured place."], "notes_on_the_results": {"notes": ["Relaxed Ga₂Se₃: space group Cc, 10 atoms in the primitive cell, 24.86 Å³ per atom, 5.03 g/cm³", "Neighbours: Ga1 has 4 Se (1 at 2.36, 2 at 2.48 and 1 at 2.49 Å) [GaSe₄ tetrahedron, angles 101 to 120°]. Ga2 has 4 Se at 2.37 to 2.49 Å [GaSe₄ tetrahedron, angles 104 to 111°]. Se1 has 2 Ga at 2.36 and 2.37 Å (102° apart). Se2 has 3 Ga (1 at 2.47 and 2 at 2.49 Å). Se3 has 3 Ga at 2.48 Å. The shortest Ga–Ga distance is 3.69 Å.", "Formation energy: −0.557 eV per atom, from α-Ga (space group Cmce) and trigonal Se (space group P3_121).", "Magnetism: no moments survive from a start with parallel spins.", "Band gap (vdW-DF3-opt2): 0.92 eV, direct, at Γ."]}, "run_times": {"this_calculation": ["VASP, vdW-DF3-opt2 single point, 2 runs (10 atoms): 51 s (3×3×3 k-mesh, spin-polarised, light settings) and 81 s (100 k-points) on 16 vCPUs (Intel Xeon).", "The learned potential PET-OMat, finite-difference Hessian to precondition DFT's relaxation (10 atoms): 8 s on 4 vCPUs (AMD EPYC).", "VASP, vdW-DF3-opt2 relaxation (10 atoms, 36 k-points, 3 steps): 2.4 min on 16 vCPUs (Intel Xeon).", "VASP, vdW-DF3-opt2 single point with band energies (10 atoms, 96 k-points, bands at 155 k-points): 2.6 min on 16 vCPUs (Intel Xeon).", "Together these used 1.9 vCPU-hours."]}}